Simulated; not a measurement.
{"formula": "KSbTeSe", "space_group": "P3m1", "property": "relaxed structure and formation energy", "method": {"name": "r²SCAN+rVV10", "program": "dft"}, "notes": ["A learned potential took the relaxation's first steps, and DFT finished it. No distortion of lower symmetry was looked for, except any that an order of spins or orbitals brings, so the crystal may be unstable against one.", "The values with spin–orbit coupling rest on a further run, with no atom moved. All the others leave it out.", "The hull is built from a list of measured and predicted phases of these elements, in the same method. Most of those were relaxed by a learned potential and then loosely by DFT, which in a few left the potential's cell as it was.", "Our list of phases has no other structure of this formula, so none was compared.", "Without spin–orbit coupling, a narrow gap in r²SCAN+rVV10 of a compound of Sb, Te, Hg or Tl can be too wide as well as too narrow.", "With spin–orbit coupling a gap in r²SCAN+rVV10 is usually too narrow, so it needn't be nearer the real one than the gap without."], "structure": {"cell": {"a": 4.296, "c": 8.028}, "sites": [["K", "1a", 0, 0, 0], ["Sb", "1a", 0, 0, 0.4657], ["Te", "1b", "1/3", "2/3", 0.688], ["Se", "1c", "2/3", "1/3", 0.2704]], "relaxed_in": "r²SCAN+rVV10", "before_relaxation": {"source": "a calculated one from the Alexandria database", "space_group": "P3m1", "cell": {"a": 4.348, "c": 8.166}, "sites": [["K", "1a", 0, 0, 0], ["Sb", "1a", 0, 0, 0.4657], ["Te", "1b", "1/3", "2/3", 0.685], ["Se", "1c", "2/3", "1/3", 0.2736]]}}, "values": {"formation_energy_eV_per_atom": -0.68, "energy_above_hull_meV_per_atom": 32, "cohesive_energy_eV_per_atom": 2.91, "band_gap_eV": 0.98, "gap_is_direct": false, "least_direct_gap_eV": 1.5, "density_g_per_cm3": 4.76, "volume_Å3_per_atom": 32.07, "magnetic_order": "none", "formation_energy_with_spin_orbit_eV_per_atom": -0.671, "band_gap_with_spin_orbit_eV": 0.83, "least_direct_gap_with_spin_orbit_eV": 1.33, "dimensions_of_bonding": 3, "is_polar": true, "nearest_neighbours_Å": {"Sb–Se": 2.93, "Sb–Te": 3.06, "K–Se": 3.3}, "neighbours": {"K": "3 Se at 3.30 Å and 3 Te at 3.52 Å [KSe₃Te₃ octahedron, angles 75 to 102°]", "Sb": "3 Se at 2.93 Å and 3 Te at 3.06 Å [SbSe₃Te₃ octahedron]", "Te": "3 Sb at 3.06 Å and 3 K at 3.52 Å", "Se": "3 Sb at 2.93 Å and 3 K at 3.30 Å"}, "shortest_distances_of_other_pairs_Å": {"K–Sb": 3.74}, "lowest_mixture_of_other_formulas": [{"formula": "KSbSe2", "space_group": "P-1", "share_of_atoms": 0.5, "formation_energy_eV_per_atom": -0.814, "structure_is_from": "the Materials Project"}, {"formula": "KSbTe2", "space_group": "R-3m", "share_of_atoms": 0.5, "formation_energy_eV_per_atom": -0.611, "structure_is_by_analogy": true}], "energy_above_that_mixture_meV_per_atom": 32}, "notes_on_the_results": {"notes": ["Through its 3 Te and 3 Se, Sb shares edges with 6 Sb. That count leaves out K.", "The formation energy is relative to bcc K, rhombohedral Sb, trigonal Te and trigonal Se.", "No moments survive from a start with parallel spins.", "The band gap is indirect, from H to A. The least direct gap lies at a point near k = (0.19, 0, 0.12). Here k is in the reciprocal axes of the conventional cell."], "on_the_method": {"known_error": "On compounds with a large volume per atom in our tests, it missed measured formation enthalpies by 0.06 eV per atom and volumes by 1.7% on average. Its competing phases and elements may have used any of our builds. Put on one zero, their energies agreed within 0.13 meV per atom in nine of ten, but about one magnetic run in fifty ended in another state."}}, "run_times": {"relaxation_and_ground_state": ["The learned potential PET-MAD, first guess at the structure, which DFT may not use (4 atoms): 11 s on 4 vCPUs (AMD EPYC).", "r²SCAN+rVV10 single point, 3 runs (4 atoms): from 6 s (75 k-points) to 10 s (81 k-points, spin-polarised) on 4 vCPUs (Intel Xeon), summing to 25 s.", "r²SCAN+rVV10 relaxation (4 atoms, 81 k-points, 6 steps): 11 s on 4 vCPUs (Intel Xeon).", "r²SCAN+rVV10 single point with band energies, 4 runs (4 atoms, 81 k-points): from 5 s (bands at 12 k-points) to 22 s (bands at 70 k-points) on 4 vCPUs (Intel Xeon), summing to 51 s.", "r²SCAN+rVV10+SOC single point with band energies (4 atoms, 75 k-points, bands at 11 k-points): 12 s on 4 vCPUs (Intel Xeon).", "r²SCAN+rVV10+SOC single point with band energies (4 atoms, 75 k-points, with a search for the band edges over many further k-points): 9 s on 16 vCPUs (Intel Xeon).", "Together these used 9.7 vCPU-minutes."]}}